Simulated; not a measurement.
{"formula": "ErVB4", "space_group": "Pbam", "property": "plasma frequency and Fermi velocity", "method": {"name": "r²SCAN", "program": "Our DFT code and BoltzTraP2 26.3.1", "known_error": "In our tests on 28 metals, its plasma frequencies missed the measured ones by 13% in the median and were mostly too high, most of all in the magnets Fe and FeSn, at 1.7 and 2.6 times the measured."}, "notes": ["BoltzTraP2 interpolated the bands from 2694 irreducible k-points. The sums over the Fermi surface are at 300 K, without spin–orbit coupling. The plasma frequency is Drude's, unscreened. All electrons are taken to have one mean free path λ, which isn't calculated. Correlations that make electrons heavier are left out.", "The remaining notes are on the crystal's structure and ground state.", "Er is calculated as trivalent, with its 4f electrons held in the core, so their moment and levels are left out. Its PAW file is pslibrary's, regenerated with an added f projector that was set by agreement with VASP."], "structure": {"cell": {"a": 5.973, "b": 11.557, "c": 3.407}, "sites": [["Er", "4g", 0.1242, 0.1515, 0], ["V", "4g", 0.1274, 0.417, 0], ["B", "4h", 0.023, 0.6925, 0.5], ["B", "4h", 0.1152, 0.5477, 0.5], ["B", "4h", 0.1353, 0.9677, 0.5], ["B", "4h", 0.2131, 0.8143, 0.5]], "relaxed_in": "r²SCAN", "starting_structure": "a measured one from the Crystallography Open Database"}, "values": {"plasma_frequency_eV": 1.86, "rms_fermi_velocity_1e5_m_per_s": 2.9, "resistivity_times_mean_free_path_1e-16_ohm_m2": 44.7, "lowest_plasma_frequency_eV": 1.44, "highest_plasma_frequency_eV": 2.31, "resistivity_times_mean_free_path_along_best_axis_1e-16_ohm_m2": 32.5, "resistivity_times_mean_free_path_along_worst_axis_1e-16_ohm_m2": 74.1}, "ground_state": {"method": "r²SCAN", "program": "our DFT code", "energy_above_hull_meV_per_atom": 0, "magnetic_order_without_4f_moments": "none"}, "notes_on_the_results": {"notes": ["The plasma frequency is 2.31 eV along c, 1.71 along b and 1.44 along a, with a root mean square of 1.86. On their own k-mesh, these sums have 0.15 states per eV and atom at the Fermi level.", "The resistivity times λ is 32.5 × 10⁻¹⁶ Ω m² along c, 44.0 along b and 74.1 along a, with a harmonic mean of 44.7."]}, "run_times": {"this_property": ["Our DFT code, r²SCAN single point with band energies, 10 runs (24 atoms, 210 k-points): from 14 s (bands at 66 k-points) to 57 s (bands at 1,347 k-points) on 16 vCPUs (AMD EPYC), summing to 4.6 min.", "BoltzTraP2, band interpolation and Boltzmann transport, 5 runs (24 atoms, 6 bands): from 2 s (66 irreducible k-points) to 44 s (2,694 irreducible k-points) on 4 vCPUs (Intel Xeon), summing to 58 s.", "Together these used 77 vCPU-minutes."]}}